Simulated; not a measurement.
{"formula": "Mo5Si3", "space_group": "I4/mcm", "property": "relaxed structure and ground state", "method": {"name": "revPBE+D3", "program": "dft", "in_general": "The crystal is relaxed with density functional theory in a plane-wave PAW code, using revPBE+D3, with spin. That is revPBE, a GGA functional, with the D3(BJ) correction for dispersion forces. DFT starts from a learned potential's guess (PET-MAD or PET-OMat) where that lies near the starting structure, and from the starting structure too where the guess goes far. A few collinear magnetic orders are tried wherever a moment survives, and the relaxation keeps the starting symmetry unless such an order lowers it. All this is at 0 K, for perfectly ordered crystals, without zero-point energy, spin–orbit coupling or a Hubbard U."}, "structure": {"cell": {"a": 9.539, "c": 4.826}, "sites": [["Mo", "4b", 0, 0.5, 0.25], ["Mo", "16k", 0.0768, 0.2239, 0], ["Si", "4a", 0, 0, 0.25], ["Si", "8h", 0.1676, 0.6676, 0]], "relaxed_in": "revPBE+D3", "starting_structure": "a measured one from the Crystallography Open Database", "before_relaxation": {"space_group": "I4/mcm", "cell": {"a": 9.62, "c": 4.9}, "sites": [["Mo", "4b", 0, 0.5, 0.25], ["Mo", "16k", 0.074, 0.223, 0], ["Si", "4a", 0, 0, 0.25], ["Si", "8h", 0.17, 0.67, 0]]}}, "values": {"volume_Å3_per_atom": 13.72, "density_g_per_cm3": 8.53, "formation_energy_eV_per_atom": -0.547, "band_gap_eV": 0.0, "magnetic_order": "none"}, "measured": ["Measured at an unlisted temperature: a = 9.620 Å and c = 4.900 Å (Acta Chemica Scandinavica 9, 1107, 1955; COD 1537674). The relaxed volume is 3.2% smaller. In the measured cell, the relaxed fractional coordinates put every atom within 0.04 Å of its measured place."], "notes_on_the_results": {"notes": ["Relaxed Mo₅Si₃: space group I4/mcm, 16 atoms in the primitive cell, 13.72 Å³ per atom, 8.53 g/cm³", "Neighbours: Mo1 has 10 Mo (2 at 2.41 and 8 at 2.99 Å) and 4 Si at 2.56 Å. Mo2 has 6 Si at 2.50 to 2.76 Å and 9 Mo at 2.69 to 3.19 Å. Si1 has 2 Si at 2.41 Å and 8 Mo at 2.56 Å. Si2 has 10 Mo at 2.50 to 2.76 Å.", "Formation energy: −0.547 eV per atom, from bcc Mo (space group Im-3m) and Si (space group Fd-3m).", "Magnetism: no moments. No lower state came from starting with parallel spins.", "Band gap (revPBE+D3): none, so it is a metal. The density of states at the Fermi level, averaged over about 0.1 eV, is 0.52 per eV per atom."]}, "run_times": {"this_calculation": ["The learned potential PET-MAD, first guess at the structure, which DFT may not use (16 atoms): 11 s on 4 vCPUs (AMD EPYC).", "revPBE+D3 single point, 5 runs (16 atoms): from 6 s (160 k-points, light settings) to 13 s (500 k-points) on 4 vCPUs (AMD EPYC), summing to 44 s.", "revPBE+D3 relaxation (16 atoms, 160 k-points, 5 steps): 17 s on 4 vCPUs (AMD EPYC).", "revPBE+D3 single point with band energies (16 atoms, 192 k-points, bands at 129 k-points): 13 s on 16 vCPUs (AMD EPYC).", "s-dftd3, D3 dispersion energies at several volumes (16 atoms): 1 s on 4 vCPUs (AMD EPYC).", "Together these used 8.3 vCPU-minutes."]}}